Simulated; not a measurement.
{"formula": "YbPdSn2", "space_group": "Cmcm", "property": "Mössbauer parameters", "of": {"nucleus": "119Sn"}, "method": {"name": "r²SCAN", "program": "dft", "known_error": "In our tests its isomer shifts missed 27 measured ones by 0.12 mm/s on average, and its splittings were typically a quarter off, and too large for tin(II)."}, "notes": ["The parameters are for atoms at rest. Velocities are for the γ ray of 23.87 keV. The splitting has the sign of eQVzz, for the excited level's tabulated quadrupole moment Q of −132 mb (Stone, IAEA, INDC(NDS)-0833, 2021).", "The isomer shift is against CaSnO₃ or SnO₂, from the density at the nucleus by a straight line that is fitted to the measured shifts of 27 sites. How well it ranks similar crystals hasn't been tested.", "Spin–orbit coupling is left out, which can move the gradients at and beside Yb and Sn. In our tests it moved some heavy elements' by next to nothing, and Bi's in Bi₂Se₃ by over half.", "The remaining notes are on the crystal's structure and ground state.", "r²SCAN binds trivalent Yb too weakly, by about 0.6 eV for each Yb atom beyond its usual error, and divalent YbCl₂ by 0.4, in our tests against measurement. It also puts Yb's filled 4f levels too high, which narrows the gap of a compound of divalent Yb or closes it."], "caution": "The crystal's structure or ground state is in some doubt; see the notes after the results.", "structure": {"cell": {"a": 4.424, "b": 11.172, "c": 7.342}, "sites": [["Yb", "4c", 0, 0.0727, 0.25], ["Pd", "4c", 0, 0.8019, 0.25], ["Sn", "8f", 0, 0.3613, 0.042]], "relaxed_in": "r²SCAN", "starting_structure": "a measured one from the Crystallography Open Database"}, "values": {"sites": {"Sn": {"isomer_shift_mm_per_s": 2.04, "quadrupole_splitting_mm_per_s": -1.22, "Vzz_1e21_V_per_m2": 13.9, "asymmetry": 0.6, "Vzz_axis": "along b"}}}, "ground_state": {"method": "r²SCAN", "program": "dft", "energy_above_hull_meV_per_atom": 0, "magnetic_order": "none"}, "notes_on_the_results": {"notes": ["By Löwdin's projections, Sn's valence shell holds 1.32 s and 2.68 p electrons, of which the p orbital along the axis of Vzz holds 0.78 electrons, and the two across it 0.95 each on average. These counts move charge from anions to cations, so they compare only between sites with like neighbours, and to about 0.03 electron. In our tests an imbalance of under 0.2 electron followed the gradient poorly. In a few test crystals an s electron was worth about +3.6 mm/s of shift, and a p electron −0.4.", "The remaining notes are on the crystal's structure and ground state.", "Learned potentials relaxed some other structures of this formula and put them higher, and DFT didn't calculate them, so one may still be lower.", "Spin–orbit coupling takes the ground state's density of states at the Fermi level from 0.49 to 1.08 per eV per atom. So large a change may come from a sharp peak, and is then unreliable."]}, "run_times": {"this_property": ["r²SCAN single point with electric field gradients, 2 runs (8 atoms): 19 s (960 k-points) and 46 s (2,240 k-points) on 16 vCPUs (AMD EPYC).", "r²SCAN single point (8 atoms, 540 k-points): 64 s on 4 vCPUs (AMD EPYC).", "Together these used 22 vCPU-minutes."]}}